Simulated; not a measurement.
{"material": "amorphous Hf₀.₈Ba₀.₂O₁.₈ on GaN", "family": "amorphous insulators on GaN and silicon carbide", "design": {"channel": "GaN", "host": "Hf", "guest": "Ba", "share": 0.2, "nitrogen": 0}, "what": "one periodic stack of amorphous Hf₀.₈Ba₀.₂O₁.₈ and GaN(0001), with two interfaces", "formula": "Ba7Ga120Hf28H18N120O72", "method": "Quenched from the melt with the learned potential PET-MAD, and partly relaxed in r²SCAN with the channel's inner planes held. The barriers use this stack's line-up, HSE06 edges for the channel, and dielectric-dependent PBE0 edges for the vibrating glass. The channel is two mirrored halves, whose backs are capped with hydrogen and face each other across a gap.", "check_against_measurements": {"summary": "Barriers for holes were compared with 18 photoemission values from three groups, mostly of simple oxides on GaN. A change of insulator within one group's values was 0.63 eV off, against 1.03 eV for predicting no change, but among the metal oxides alone it was hardly better than predicting no change. Barriers for electrons failed the same check (1.6 eV off, no better than no change), and oxynitrides, the interface's own dipole and the other properties are unchecked.", "properties": {"barrier for holes": {"bar": "missed, with an error in a change of 0.63 eV, where 0.5 was allowed and predicting no change gives 1.03", "least_change_taken_as_resolved": "0.65 eV"}}, "failed": {"barrier for electrons": "an error in a change of 1.63 eV, against a bar of 0.50 and 1.60 for predicting no change"}}, "known_limit": "Against 12 measured cases on GaN and SiC, ten of this method's conduction edges were within about 0.8 eV, as often high as low. MgO's was about 3 eV too low, and that of an oxide of Al and Ti 1.5 eV too high. So a change in the barrier for electrons between insulators was no better than predicting none.", "caveats": ["By our own rule, a cell is partly crystallised if its cations' strongest Bragg peak is over half a perfect crystal's. Glassy ones have 0.15 to 0.4 of it, and some lie between.", "The hybrid's gaps of these glasses can miss those of real films by about 2 eV either way. Silica's is 9.9 eV against a measured 8.9 (Afanas'ev and Stesmans, 2000), and MgO's barriers on GaN are 2.3 eV for holes and 0.1 for electrons, against a measured 1.2 and 2.8 (Supardan and colleagues, 2019)."], "against_photoemission": "This very pair wasn't compared. In the check's HfO₂ on GaN, the barrier for holes is 0.31 eV above the median of 2 series of measurements (whose values span 1.3 eV). This design may miss by another amount.", "quench_ps": 13.8, "partly_crystallised": false, "strongest_bragg_peak_of_the_cations": 0.255, "barriers_ev": {"electrons": 2.396, "holes": 0.607}, "r2scan_gap_at_one_k_point_ev": 2.286, "largest_force_left_ev_angstrom": 0.112, "structure_from_learned_potential": {"lattice_angstrom": [[9.567, 5.524, 0.0], [-9.567, 5.524, 0.0], [0.0, 0.0, 46.599]], "sites_fractional": [["Ga", 0.0016, 0.4982, 0.5995], ["Ga", 0.1672, 0.8335, 0.6013], ["Ga", 0.9981, 0.9982, 0.603], ["Ga", 0.1649, 0.3318, 0.6023], ["Ga", 0.3304, 0.6622, 0.6013], ["Ga", 0.3319, 0.1643, 0.6047], ["Ga", 0.4949, 0.4965, 0.6033], ["Ga", 0.6643, 0.8305, 0.603], ["Ga", 0.5002, 0.9971, 0.6014], ["Ga", 0.6546, 0.3236, 0.6013], ["Ga", 0.8316, 0.6637, 0.5934], ["Ga", 0.8302, 0.1601, 0.601], ["N", 0.1649, 0.6666, 0.5873], ["N", 0.3342, 0.0015, 0.5885], ["N", 0.1662, 0.1646, 0.5893], ["N", 0.3312, 0.4978, 0.5878], ["N", 0.4978, 0.8287, 0.588], ["N", 0.4941, 0.3303, 0.5884], ["N", 0.6632, 0.6629, 0.5886], ["N", 0.8322, 0.995, 0.5882], ["N", 0.6647, 0.1635, 0.5873], ["N", 0.828, 0.4932, 0.5884], ["N", 0.9994, 0.8313, 0.5876], ["N", 0.9976, 0.3282, 0.5876], ["Ga", 0.1673, 0.6674, 0.5458], ["Ga", 0.3343, 0.0016, 0.5467], ["Ga", 0.1675, 0.1669, 0.5472], ["Ga", 0.3328, 0.4996, 0.5464], ["Ga", 0.4997, 0.8329, 0.5464], ["Ga", 0.4983, 0.3325, 0.5467], ["Ga", 0.6635, 0.6663, 0.5458], ["Ga", 0.8334, 0.9992, 0.5465], ["Ga", 0.6663, 0.1658, 0.546], ["Ga", 0.8324, 0.4969, 0.5453], ["Ga", 0.0022, 0.8356, 0.5454], ["Ga", 0.0002, 0.3317, 0.546], ["N", 0.0, 0.5, 0.5326], ["N", 0.1667, 0.8333, 0.5326], ["N", 0.0, 0.0, 0.5326], ["N", 0.1667, 0.3333, 0.5326], ["N", 0.3333, 0.6667, 0.5326], ["N", 0.3333, 0.1667, 0.5326], ["N", 0.5, 0.5, 0.5326], ["N", 0.6667, 0.8333, 0.5326], ["N", 0.5, 0.0, 0.5326], ["N", 0.6667, 0.3333, 0.5326], ["N", 0.8333, 0.6667, 0.5326], ["N", 0.8333, 0.1667, 0.5326], ["Ga", 0.0, 0.5, 0.4906], ["Ga", 0.1667, 0.8333, 0.4906], ["Ga", 0.0, 0.0, 0.4906], ["Ga", 0.1667, 0.3333, 0.4906], ["Ga", 0.3333, 0.6667, 0.4906], ["Ga", 0.3333, 0.1667, 0.4906], ["Ga", 0.5, 0.5, 0.4906], ["Ga", 0.6667, 0.8333, 0.4906], ["Ga", 0.5, 0.0, 0.4906], ["Ga", 0.6667, 0.3333, 0.4906], ["Ga", 0.8333, 0.6667, 0.4906], ["Ga", 0.8333, 0.1667, 0.4906], ["N", 0.1667, 0.6667, 0.4769], ["N", 0.3333, 1.0, 0.4769], ["N", 0.1667, 0.1667, 0.4769], ["N", 0.3333, 0.5, 0.4769], ["N", 0.5, 0.8333, 0.4769], ["N", 0.5, 0.3333, 0.4769], ["N", 0.6667, 0.6667, 0.4769], ["N", 0.8333, 1.0, 0.4769], ["N", 0.6667, 0.1667, 0.4769], ["N", 0.8333, 0.5, 0.4769], ["N", 0.0, 0.8333, 0.4769], ["N", 1.0, 0.3333, 0.4769], ["Ga", 0.1667, 0.6667, 0.4349], ["Ga", 0.3333, 1.0, 0.4349], ["Ga", 0.1667, 0.1667, 0.4349], ["Ga", 0.3333, 0.5, 0.4349], ["Ga", 0.5, 0.8333, 0.4349], ["Ga", 0.5, 0.3333, 0.4349], ["Ga", 0.6667, 0.6667, 0.4349], ["Ga", 0.8333, 1.0, 0.4349], ["Ga", 0.6667, 0.1667, 0.4349], ["Ga", 0.8333, 0.5, 0.4349], ["Ga", 0.0, 0.8333, 0.4349], ["Ga", 1.0, 0.3333, 0.4349], ["N", 0.0, 0.5, 0.4212], ["N", 0.1667, 0.8333, 0.4212], ["N", 0.0, 0.0, 0.4212], ["N", 0.1667, 0.3333, 0.4212], ["N", 0.3333, 0.6667, 0.4212], ["N", 0.3333, 0.1667, 0.4212], ["N", 0.5, 0.5, 0.4212], ["N", 0.6667, 0.8333, 0.4212], ["N", 0.5, 0.0, 0.4212], ["N", 0.6667, 0.3333, 0.4212], ["N", 0.8333, 0.6667, 0.4212], ["N", 0.8333, 0.1667, 0.4212], ["Ga", 0.0, 0.5, 0.3792], ["Ga", 0.1667, 0.8333, 0.3792], ["Ga", 0.0, 0.0, 0.3792], ["Ga", 0.1667, 0.3333, 0.3792], ["Ga", 0.3333, 0.6667, 0.3792], ["Ga", 0.3333, 0.1667, 0.3792], ["Ga", 0.5, 0.5, 0.3792], ["Ga", 0.6667, 0.8333, 0.3792], ["Ga", 0.5, 0.0, 0.3792], ["Ga", 0.6667, 0.3333, 0.3792], ["Ga", 0.8333, 0.6667, 0.3792], ["Ga", 0.8333, 0.1667, 0.3792], ["N", 0.1667, 0.6667, 0.3654], ["N", 0.3333, 1.0, 0.3654], ["N", 0.1667, 0.1667, 0.3654], ["N", 0.3333, 0.5, 0.3654], ["N", 0.5, 0.8333, 0.3654], ["N", 0.5, 0.3333, 0.3654], ["N", 0.6667, 0.6667, 0.3654], ["N", 0.8333, 1.0, 0.3654], ["N", 0.6667, 0.1667, 0.3654], ["N", 0.8333, 0.5, 0.3654], ["N", 0.0, 0.8333, 0.3654], ["N", 1.0, 0.3333, 0.3654], ["H", 0.3333, 1.0, 0.3435], ["H", 0.1667, 0.1667, 0.3435], ["H", 0.3333, 0.5, 0.3435], ["H", 0.5, 0.8333, 0.3435], ["H", 0.6667, 0.6667, 0.3435], ["H", 0.6667, 0.1667, 0.3435], ["H", 0.8333, 0.5, 0.3435], ["H", 0.0, 0.8333, 0.3435], ["H", 1.0, 0.3333, 0.3435], ["Ga", 0.9964, 0.4959, 0.9988], ["Ga", 0.1655, 0.8306, 0.0], ["Ga", 0.0018, 0.9964, 0.0009], ["Ga", 0.1628, 0.3278, 0.9986], ["Ga", 0.3319, 0.6637, 0.0079], ["Ga", 0.3324, 0.1653, 0.9998], ["Ga", 0.4969, 0.5003, 0.9988], ["Ga", 0.668, 0.8346, 0.0044], ["Ga", 0.4973, 0.0007, 0.9992], ["Ga", 0.6677, 0.3336, 0.9987], ["Ga", 0.8259, 0.6657, 0.9972], ["Ga", 0.8313, 0.163, 0.0008], ["N", 0.1632, 0.6623, 0.0136], ["N", 0.3319, 0.9981, 0.014], ["N", 0.1678, 0.1657, 0.0142], ["N", 0.3279, 0.4944, 0.014], ["N", 0.4966, 0.8342, 0.0146], ["N", 0.5002, 0.3344, 0.0123], ["N", 0.6616, 0.6638, 0.0149], ["N", 0.8373, 0.0013, 0.015], ["N", 0.6653, 0.1654, 0.0136], ["N", 0.8322, 0.5015, 0.0125], ["N", 0.9963, 0.8267, 0.0134], ["N", 0.9979, 0.3312, 0.0135], ["Ga", 0.164, 0.666, 0.0564], ["Ga", 0.3333, 0.0001, 0.0556], ["Ga", 0.1672, 0.1666, 0.0556], ["Ga", 0.3328, 0.4969, 0.0564], ["Ga", 0.5007, 0.8354, 0.057], ["Ga", 0.5004, 0.3334, 0.0549], ["Ga", 0.6666, 0.6652, 0.056], ["Ga", 0.8353, 0.0014, 0.0565], ["Ga", 0.6668, 0.1671, 0.0555], ["Ga", 0.8329, 0.5006, 0.0547], ["Ga", 0.9987, 0.8319, 0.0553], ["Ga", 0.0002, 0.3333, 0.0553], ["N", 0.0, 0.5, 0.0695], ["N", 0.1667, 0.8333, 0.0695], ["N", 0.0, 0.0, 0.0695], ["N", 0.1667, 0.3333, 0.0695], ["N", 0.3333, 0.6667, 0.0695], ["N", 0.3333, 0.1667, 0.0695], ["N", 0.5, 0.5, 0.0695], ["N", 0.6667, 0.8333, 0.0695], ["N", 0.5, 0.0, 0.0695], ["N", 0.6667, 0.3333, 0.0695], ["N", 0.8333, 0.6667, 0.0695], ["N", 0.8333, 0.1667, 0.0695], ["Ga", 0.0, 0.5, 0.1115], ["Ga", 0.1667, 0.8333, 0.1115], ["Ga", 0.0, 0.0, 0.1115], ["Ga", 0.1667, 0.3333, 0.1115], ["Ga", 0.3333, 0.6667, 0.1115], ["Ga", 0.3333, 0.1667, 0.1115], ["Ga", 0.5, 0.5, 0.1115], ["Ga", 0.6667, 0.8333, 0.1115], ["Ga", 0.5, 0.0, 0.1115], ["Ga", 0.6667, 0.3333, 0.1115], ["Ga", 0.8333, 0.6667, 0.1115], ["Ga", 0.8333, 0.1667, 0.1115], ["N", 0.1667, 0.6667, 0.1252], ["N", 0.3333, 1.0, 0.1252], ["N", 0.1667, 0.1667, 0.1252], ["N", 0.3333, 0.5, 0.1252], ["N", 0.5, 0.8333, 0.1252], ["N", 0.5, 0.3333, 0.1252], ["N", 0.6667, 0.6667, 0.1252], ["N", 0.8333, 1.0, 0.1252], ["N", 0.6667, 0.1667, 0.1252], ["N", 0.8333, 0.5, 0.1252], ["N", 0.0, 0.8333, 0.1252], ["N", 1.0, 0.3333, 0.1252], ["Ga", 0.1667, 0.6667, 0.1672], ["Ga", 0.3333, 1.0, 0.1672], ["Ga", 0.1667, 0.1667, 0.1672], ["Ga", 0.3333, 0.5, 0.1672], ["Ga", 0.5, 0.8333, 0.1672], ["Ga", 0.5, 0.3333, 0.1672], ["Ga", 0.6667, 0.6667, 0.1672], ["Ga", 0.8333, 1.0, 0.1672], ["Ga", 0.6667, 0.1667, 0.1672], ["Ga", 0.8333, 0.5, 0.1672], ["Ga", 0.0, 0.8333, 0.1672], ["Ga", 1.0, 0.3333, 0.1672], ["N", 0.0, 0.5, 0.1809], ["N", 0.1667, 0.8333, 0.1809], ["N", 0.0, 0.0, 0.1809], ["N", 0.1667, 0.3333, 0.1809], ["N", 0.3333, 0.6667, 0.1809], ["N", 0.3333, 0.1667, 0.1809], ["N", 0.5, 0.5, 0.1809], ["N", 0.6667, 0.8333, 0.1809], ["N", 0.5, 0.0, 0.1809], ["N", 0.6667, 0.3333, 0.1809], ["N", 0.8333, 0.6667, 0.1809], ["N", 0.8333, 0.1667, 0.1809], ["Ga", 0.0, 0.5, 0.2229], ["Ga", 0.1667, 0.8333, 0.2229], ["Ga", 0.0, 0.0, 0.2229], ["Ga", 0.1667, 0.3333, 0.2229], ["Ga", 0.3333, 0.6667, 0.2229], ["Ga", 0.3333, 0.1667, 0.2229], ["Ga", 0.5, 0.5, 0.2229], ["Ga", 0.6667, 0.8333, 0.2229], ["Ga", 0.5, 0.0, 0.2229], ["Ga", 0.6667, 0.3333, 0.2229], ["Ga", 0.8333, 0.6667, 0.2229], ["Ga", 0.8333, 0.1667, 0.2229], ["N", 0.1667, 0.6667, 0.2367], ["N", 0.3333, 1.0, 0.2367], ["N", 0.1667, 0.1667, 0.2367], ["N", 0.3333, 0.5, 0.2367], ["N", 0.5, 0.8333, 0.2367], ["N", 0.5, 0.3333, 0.2367], ["N", 0.6667, 0.6667, 0.2367], ["N", 0.8333, 1.0, 0.2367], ["N", 0.6667, 0.1667, 0.2367], ["N", 0.8333, 0.5, 0.2367], ["N", 0.0, 0.8333, 0.2367], ["N", 1.0, 0.3333, 0.2367], ["H", 0.3333, 1.0, 0.2586], ["H", 0.1667, 0.1667, 0.2586], ["H", 0.3333, 0.5, 0.2586], ["H", 0.5, 0.8333, 0.2586], ["H", 0.6667, 0.6667, 0.2586], ["H", 0.6667, 0.1667, 0.2586], ["H", 0.8333, 0.5, 0.2586], ["H", 0.0, 0.8333, 0.2586], ["H", 1.0, 0.3333, 0.2586], ["O", 0.2974, 0.171, 0.7718], ["Hf", 0.5171, 0.2505, 0.7663], ["Hf", 0.9147, 0.4898, 0.7785], ["Hf", 0.418, 0.9545, 0.7322], ["O", 0.5567, 0.9005, 0.7471], ["Hf", 0.8278, 0.9058, 0.8251], ["O", 0.1452, 0.3029, 0.96], ["O", 0.9384, 0.8884, 0.8566], ["O", 0.9693, 0.0216, 0.7463], ["O", 0.3463, 0.8006, 0.825], ["O", 0.9492, 0.6845, 0.7559], ["O", 0.4928, 0.3574, 0.6903], ["O", 0.6814, 0.167, 0.687], ["O", 0.5753, 0.2707, 0.808], ["Hf", 0.7081, 0.4946, 0.8963], ["O", 0.7758, 0.0305, 0.8445], ["O", 0.8075, 0.1512, 0.6404], ["O", 0.3328, 0.1691, 0.6455], ["Hf", 0.6697, 0.9785, 0.6672], ["Hf", 0.8031, 0.7143, 0.7768], ["O", 0.4428, 0.0408, 0.7715], ["O", 0.6934, 0.4737, 0.8559], ["O", 0.864, 0.4606, 0.9036], ["O", 0.664, 0.1528, 0.9143], ["Ba", 0.7211, 0.6463, 0.6871], ["O", 0.5121, 0.0111, 0.9596], ["Hf", 0.9145, 0.8792, 0.897], ["Hf", 0.0861, 0.7257, 0.7235], ["O", 0.683, 0.7047, 0.8133], ["O", 0.1592, 0.2887, 0.7555], ["O", 0.8304, 0.1525, 0.96], ["O", 0.7806, 0.6687, 0.9597], ["Ba", 0.5795, 0.0078, 0.8108], ["O", 0.6769, 0.3182, 0.9589], ["O", 0.6689, 0.8555, 0.9657], ["O", 0.4851, 0.8717, 0.6921], ["Hf", 0.1506, 0.4904, 0.6688], ["Hf", 0.5048, 0.1927, 0.6795], ["O", 0.1785, 0.8278, 0.961], ["O", 0.3404, 0.1479, 0.9602], ["O", 0.5209, 0.7799, 0.9198], ["Hf", 0.7521, 0.9458, 0.7389], ["O", 0.6632, 0.8321, 0.6417], ["Hf", 0.6402, 0.9704, 0.9338], ["Ba", 0.2771, 0.3311, 0.8816], ["O", 0.1924, 0.152, 0.6941], ["O", 0.7672, 0.9327, 0.6968], ["Hf", 0.3312, 0.8254, 0.6636], ["O", 0.4977, 0.1683, 0.7237], ["Hf", 0.8298, 0.3266, 0.7212], ["Hf", 0.3348, 0.3476, 0.6675], ["Hf", 0.1747, 0.9758, 0.937], ["O", 0.0108, 0.9816, 0.6412], ["Hf", 0.5946, 0.4566, 0.8191], ["Hf", 0.9656, 0.1857, 0.7765], ["Hf", 0.8219, 0.3324, 0.6587], ["O", 0.8356, 0.1652, 0.7401], ["Hf", 1.0, 0.1503, 0.9374], ["O", 0.1731, 0.6676, 0.6885], ["Ba", 0.1554, 0.6572, 0.9187], ["O", 0.9519, 0.8743, 0.7965], ["O", 0.2639, 0.7599, 0.7431], ["O", 0.7252, 0.6829, 0.9023], ["O", 0.1753, 0.4912, 0.8595], ["O", 0.4841, 0.4874, 0.6419], ["O", 0.0373, 0.812, 0.9114], ["O", 0.2994, 0.6549, 0.6404], ["O", 0.9943, 0.4817, 0.6387], ["O", 0.4789, 0.5292, 0.9606], ["O", 0.4967, 0.4265, 0.7773], ["Ba", 0.3846, 0.6084, 0.7421], ["O", 0.0682, 0.6055, 0.8065], ["O", 0.9722, 0.3474, 0.6877], ["O", 0.9774, 0.2855, 0.9113], ["O", 0.0095, 0.8037, 0.6924], ["O", 0.3923, 0.3754, 0.8325], ["O", 0.1763, 0.3503, 0.6418], ["O", 0.3383, 0.0247, 0.9118], ["O", 0.2926, 0.5172, 0.7937], ["O", 0.0941, 0.0824, 0.9081], ["O", 0.0257, 0.0023, 0.9615], ["O", 0.6396, 0.3001, 0.6409], ["O", 0.1916, 0.9399, 0.7362], ["Hf", 0.5001, 0.1722, 0.9328], ["Hf", 0.846, 0.3276, 0.9356], ["O", 0.9915, 0.4823, 0.9594], ["O", 0.7274, 0.3566, 0.7541], ["O", 0.5266, 0.3418, 0.9089], ["O", 0.1855, 0.8554, 0.6404], ["Hf", 0.2818, 0.3286, 0.7945], ["Ba", 0.8987, 0.2927, 0.857], ["Ba", 0.1897, 0.8879, 0.7958], ["O", 0.7814, 0.5419, 0.7968], ["O", 0.7026, 0.7378, 0.7431], ["O", 0.0887, 0.2005, 0.8105], ["O", 0.3324, 0.9909, 0.6862], ["Hf", 0.2291, 0.6012, 0.8237], ["O", 0.7883, 0.4377, 0.6905], ["O", 0.2954, 0.4748, 0.6918], ["O", 0.8174, 0.9725, 0.9172], ["Hf", 0.1362, 0.9737, 0.669], ["Hf", 0.1648, 0.1113, 0.7367], ["Hf", 0.6267, 0.6883, 0.9411], ["O", 0.794, 0.993, 0.7862], ["O", 0.9107, 0.3168, 0.7939], ["O", 0.998, 0.4969, 0.7382], ["O", 0.5007, 0.9801, 0.6408]]}, "structure_after_r2scan": {"lattice_angstrom": [[9.567, 5.524, 0.0], [-9.567, 5.524, 0.0], [0.0, 0.0, 46.599]], "sites_fractional": [["Ga", 0.0022, 0.5002, 0.6], ["Ga", 0.1682, 0.8353, 0.6019], ["Ga", 0.9985, 0.9995, 0.6036], ["Ga", 0.1653, 0.3336, 0.6027], ["Ga", 0.3312, 0.6642, 0.6018], ["Ga", 0.3321, 0.1662, 0.6049], ["Ga", 0.4951, 0.4978, 0.6036], ["Ga", 0.665, 0.8325, 0.6036], ["Ga", 0.5008, 0.9984, 0.6015], ["Ga", 0.655, 0.3248, 0.6018], ["Ga", 0.8322, 0.6654, 0.5942], ["Ga", 0.8311, 0.1623, 0.6014], ["N", 0.1657, 0.6685, 0.5876], ["N", 0.3349, 0.0031, 0.5887], ["N", 0.1661, 0.1661, 0.5895], ["N", 0.3315, 0.4995, 0.588], ["N", 0.4987, 0.83, 0.5882], ["N", 0.4947, 0.3318, 0.5886], ["N", 0.6639, 0.6647, 0.5888], ["N", 0.8327, 0.9968, 0.5885], ["N", 0.6654, 0.1651, 0.5875], ["N", 0.8283, 0.4947, 0.5886], ["N", 0.0002, 0.8328, 0.588], ["N", 0.9982, 0.3304, 0.5879], ["Ga", 0.1675, 0.6676, 0.5462], ["Ga", 0.3344, 0.0018, 0.5469], ["Ga", 0.1674, 0.1671, 0.5474], ["Ga", 0.3328, 0.4998, 0.5467], ["Ga", 0.4997, 0.8329, 0.5467], ["Ga", 0.4983, 0.3326, 0.5469], ["Ga", 0.6636, 0.6665, 0.5461], ["Ga", 0.8334, 0.9995, 0.5469], ["Ga", 0.6664, 0.166, 0.5462], ["Ga", 0.8324, 0.4971, 0.5457], ["Ga", 0.0023, 0.8357, 0.5457], ["Ga", 0.0002, 0.332, 0.5464], ["N", 0.0, 0.5, 0.5326], ["N", 0.1667, 0.8333, 0.5326], ["N", 0.0, 0.0, 0.5326], ["N", 0.1667, 0.3333, 0.5326], ["N", 0.3333, 0.6667, 0.5326], ["N", 0.3333, 0.1667, 0.5326], ["N", 0.5, 0.5, 0.5326], ["N", 0.6667, 0.8333, 0.5326], ["N", 0.5, 0.0, 0.5326], ["N", 0.6667, 0.3333, 0.5326], ["N", 0.8333, 0.6667, 0.5326], ["N", 0.8333, 0.1667, 0.5326], ["Ga", 0.0, 0.5, 0.4906], ["Ga", 0.1667, 0.8333, 0.4906], ["Ga", 0.0, 0.0, 0.4906], ["Ga", 0.1667, 0.3333, 0.4906], ["Ga", 0.3333, 0.6667, 0.4906], ["Ga", 0.3333, 0.1667, 0.4906], ["Ga", 0.5, 0.5, 0.4906], ["Ga", 0.6667, 0.8333, 0.4906], ["Ga", 0.5, 0.0, 0.4906], ["Ga", 0.6667, 0.3333, 0.4906], ["Ga", 0.8333, 0.6667, 0.4906], ["Ga", 0.8333, 0.1667, 0.4906], ["N", 0.1667, 0.6667, 0.4769], ["N", 0.3333, 1.0, 0.4769], ["N", 0.1667, 0.1667, 0.4769], ["N", 0.3333, 0.5, 0.4769], ["N", 0.5, 0.8333, 0.4769], ["N", 0.5, 0.3333, 0.4769], ["N", 0.6667, 0.6667, 0.4769], ["N", 0.8333, 1.0, 0.4769], ["N", 0.6667, 0.1667, 0.4769], ["N", 0.8333, 0.5, 0.4769], ["N", 0.0, 0.8333, 0.4769], ["N", 1.0, 0.3333, 0.4769], ["Ga", 0.1667, 0.6667, 0.4349], ["Ga", 0.3333, 1.0, 0.4349], ["Ga", 0.1667, 0.1667, 0.4349], ["Ga", 0.3333, 0.5, 0.4349], ["Ga", 0.5, 0.8333, 0.4349], ["Ga", 0.5, 0.3333, 0.4349], ["Ga", 0.6667, 0.6667, 0.4349], ["Ga", 0.8333, 1.0, 0.4349], ["Ga", 0.6667, 0.1667, 0.4349], ["Ga", 0.8333, 0.5, 0.4349], ["Ga", 0.0, 0.8333, 0.4349], ["Ga", 1.0, 0.3333, 0.4349], ["N", 0.0, 0.5, 0.4212], ["N", 0.1667, 0.8333, 0.4212], ["N", 0.0, 0.0, 0.4212], ["N", 0.1667, 0.3333, 0.4212], ["N", 0.3333, 0.6667, 0.4212], ["N", 0.3333, 0.1667, 0.4212], ["N", 0.5, 0.5, 0.4212], ["N", 0.6667, 0.8333, 0.4212], ["N", 0.5, 0.0, 0.4212], ["N", 0.6667, 0.3333, 0.4212], ["N", 0.8333, 0.6667, 0.4212], ["N", 0.8333, 0.1667, 0.4212], ["Ga", 0.0, 0.5, 0.3792], ["Ga", 0.1667, 0.8333, 0.3792], ["Ga", 0.0, 0.0, 0.3792], ["Ga", 0.1667, 0.3333, 0.3792], ["Ga", 0.3333, 0.6667, 0.3792], ["Ga", 0.3333, 0.1667, 0.3792], ["Ga", 0.5, 0.5, 0.3792], ["Ga", 0.6667, 0.8333, 0.3792], ["Ga", 0.5, 0.0, 0.3792], ["Ga", 0.6667, 0.3333, 0.3792], ["Ga", 0.8333, 0.6667, 0.3792], ["Ga", 0.8333, 0.1667, 0.3792], ["N", 0.1667, 0.6667, 0.3654], ["N", 0.3333, 1.0, 0.3654], ["N", 0.1667, 0.1667, 0.3654], ["N", 0.3333, 0.5, 0.3654], ["N", 0.5, 0.8333, 0.3654], ["N", 0.5, 0.3333, 0.3654], ["N", 0.6667, 0.6667, 0.3654], ["N", 0.8333, 1.0, 0.3654], ["N", 0.6667, 0.1667, 0.3654], ["N", 0.8333, 0.5, 0.3654], ["N", 0.0, 0.8333, 0.3654], ["N", 1.0, 0.3333, 0.3654], ["H", 0.3333, 1.0, 0.3435], ["H", 0.1667, 0.1667, 0.3435], ["H", 0.3333, 0.5, 0.3435], ["H", 0.5, 0.8333, 0.3435], ["H", 0.6667, 0.6667, 0.3435], ["H", 0.6667, 0.1667, 0.3435], ["H", 0.8333, 0.5, 0.3435], ["H", 0.0, 0.8333, 0.3435], ["H", 1.0, 0.3333, 0.3435], ["Ga", 0.001, 0.4988, 0.9988], ["Ga", 0.1697, 0.8337, 0.9993], ["Ga", 0.0066, 0.9993, 0.0006], ["Ga", 0.1665, 0.3303, 0.999], ["Ga", 0.3355, 0.6661, 0.0073], ["Ga", 0.3368, 0.1684, 0.9996], ["Ga", 0.5008, 0.504, 0.9985], ["Ga", 0.6723, 0.8376, 0.0042], ["Ga", 0.5015, 0.0033, 0.9989], ["Ga", 0.6725, 0.3361, 0.9989], ["Ga", 0.8307, 0.6683, 0.9976], ["Ga", 0.8356, 0.1659, 0.0007], ["N", 0.1673, 0.6656, 0.0135], ["N", 0.336, 0.0008, 0.0138], ["N", 0.1722, 0.168, 0.0143], ["N", 0.3321, 0.4973, 0.014], ["N", 0.5006, 0.8364, 0.0143], ["N", 0.5047, 0.3379, 0.0121], ["N", 0.6656, 0.6668, 0.0148], ["N", 0.8419, 0.0042, 0.0148], ["N", 0.6692, 0.1674, 0.0137], ["N", 0.8365, 0.504, 0.0126], ["N", 0.0009, 0.8297, 0.0133], ["N", 0.0016, 0.3337, 0.0137], ["Ga", 0.1644, 0.6664, 0.0561], ["Ga", 0.3336, 0.0003, 0.0553], ["Ga", 0.1675, 0.1668, 0.0556], ["Ga", 0.3331, 0.4973, 0.0562], ["Ga", 0.5011, 0.8357, 0.0567], ["Ga", 0.5008, 0.3339, 0.0547], ["Ga", 0.6669, 0.6655, 0.0559], ["Ga", 0.8359, 0.0019, 0.0563], ["Ga", 0.6671, 0.1672, 0.0554], ["Ga", 0.8334, 0.5009, 0.0547], ["Ga", 0.9993, 0.8322, 0.0551], ["Ga", 0.0003, 0.3335, 0.0553], ["N", 0.0, 0.5, 0.0695], ["N", 0.1667, 0.8333, 0.0695], ["N", 0.0, 0.0, 0.0695], ["N", 0.1667, 0.3333, 0.0695], ["N", 0.3333, 0.6667, 0.0695], ["N", 0.3333, 0.1667, 0.0695], ["N", 0.5, 0.5, 0.0695], ["N", 0.6667, 0.8333, 0.0695], ["N", 0.5, 0.0, 0.0695], ["N", 0.6667, 0.3333, 0.0695], ["N", 0.8333, 0.6667, 0.0695], ["N", 0.8333, 0.1667, 0.0695], ["Ga", 0.0, 0.5, 0.1115], ["Ga", 0.1667, 0.8333, 0.1115], ["Ga", 0.0, 0.0, 0.1115], ["Ga", 0.1667, 0.3333, 0.1115], ["Ga", 0.3333, 0.6667, 0.1115], ["Ga", 0.3333, 0.1667, 0.1115], ["Ga", 0.5, 0.5, 0.1115], ["Ga", 0.6667, 0.8333, 0.1115], ["Ga", 0.5, 0.0, 0.1115], ["Ga", 0.6667, 0.3333, 0.1115], ["Ga", 0.8333, 0.6667, 0.1115], ["Ga", 0.8333, 0.1667, 0.1115], ["N", 0.1667, 0.6667, 0.1252], ["N", 0.3333, 1.0, 0.1252], ["N", 0.1667, 0.1667, 0.1252], ["N", 0.3333, 0.5, 0.1252], ["N", 0.5, 0.8333, 0.1252], ["N", 0.5, 0.3333, 0.1252], ["N", 0.6667, 0.6667, 0.1252], ["N", 0.8333, 1.0, 0.1252], ["N", 0.6667, 0.1667, 0.1252], ["N", 0.8333, 0.5, 0.1252], ["N", 0.0, 0.8333, 0.1252], ["N", 1.0, 0.3333, 0.1252], ["Ga", 0.1667, 0.6667, 0.1672], ["Ga", 0.3333, 1.0, 0.1672], ["Ga", 0.1667, 0.1667, 0.1672], ["Ga", 0.3333, 0.5, 0.1672], ["Ga", 0.5, 0.8333, 0.1672], ["Ga", 0.5, 0.3333, 0.1672], ["Ga", 0.6667, 0.6667, 0.1672], ["Ga", 0.8333, 1.0, 0.1672], ["Ga", 0.6667, 0.1667, 0.1672], ["Ga", 0.8333, 0.5, 0.1672], ["Ga", 0.0, 0.8333, 0.1672], ["Ga", 1.0, 0.3333, 0.1672], ["N", 0.0, 0.5, 0.1809], ["N", 0.1667, 0.8333, 0.1809], ["N", 0.0, 0.0, 0.1809], ["N", 0.1667, 0.3333, 0.1809], ["N", 0.3333, 0.6667, 0.1809], ["N", 0.3333, 0.1667, 0.1809], ["N", 0.5, 0.5, 0.1809], ["N", 0.6667, 0.8333, 0.1809], ["N", 0.5, 0.0, 0.1809], ["N", 0.6667, 0.3333, 0.1809], ["N", 0.8333, 0.6667, 0.1809], ["N", 0.8333, 0.1667, 0.1809], ["Ga", 0.0, 0.5, 0.2229], ["Ga", 0.1667, 0.8333, 0.2229], ["Ga", 0.0, 0.0, 0.2229], ["Ga", 0.1667, 0.3333, 0.2229], ["Ga", 0.3333, 0.6667, 0.2229], ["Ga", 0.3333, 0.1667, 0.2229], ["Ga", 0.5, 0.5, 0.2229], ["Ga", 0.6667, 0.8333, 0.2229], ["Ga", 0.5, 0.0, 0.2229], ["Ga", 0.6667, 0.3333, 0.2229], ["Ga", 0.8333, 0.6667, 0.2229], ["Ga", 0.8333, 0.1667, 0.2229], ["N", 0.1667, 0.6667, 0.2367], ["N", 0.3333, 1.0, 0.2367], ["N", 0.1667, 0.1667, 0.2367], ["N", 0.3333, 0.5, 0.2367], ["N", 0.5, 0.8333, 0.2367], ["N", 0.5, 0.3333, 0.2367], ["N", 0.6667, 0.6667, 0.2367], ["N", 0.8333, 1.0, 0.2367], ["N", 0.6667, 0.1667, 0.2367], ["N", 0.8333, 0.5, 0.2367], ["N", 0.0, 0.8333, 0.2367], ["N", 1.0, 0.3333, 0.2367], ["H", 0.3333, 1.0, 0.2586], ["H", 0.1667, 0.1667, 0.2586], ["H", 0.3333, 0.5, 0.2586], ["H", 0.5, 0.8333, 0.2586], ["H", 0.6667, 0.6667, 0.2586], ["H", 0.6667, 0.1667, 0.2586], ["H", 0.8333, 0.5, 0.2586], ["H", 0.0, 0.8333, 0.2586], ["H", 1.0, 0.3333, 0.2586], ["O", 0.3025, 0.1786, 0.7726], ["Hf", 0.5227, 0.2562, 0.7669], ["Hf", 0.9242, 0.4967, 0.7799], ["Hf", 0.4262, 0.9608, 0.7333], ["O", 0.5622, 0.9045, 0.7475], ["Hf", 0.8251, 0.9041, 0.8249], ["O", 0.1559, 0.3086, 0.9606], ["O", 0.9454, 0.8926, 0.8554], ["O", 0.9753, 0.031, 0.7472], ["O", 0.3591, 0.8148, 0.8266], ["O", 0.9615, 0.6928, 0.758], ["O", 0.4915, 0.3614, 0.6909], ["O", 0.6854, 0.1695, 0.6871], ["O", 0.5784, 0.2751, 0.8087], ["Hf", 0.7222, 0.5049, 0.8965], ["O", 0.78, 0.0289, 0.8466], ["O", 0.8107, 0.1559, 0.6407], ["O", 0.3316, 0.1738, 0.6454], ["Hf", 0.6718, 0.984, 0.6678], ["Hf", 0.8064, 0.7132, 0.7769], ["O", 0.4495, 0.0467, 0.7723], ["O", 0.6961, 0.4777, 0.8568], ["O", 0.8777, 0.4721, 0.9043], ["O", 0.6745, 0.1604, 0.9145], ["Ba", 0.7259, 0.6679, 0.6844], ["O", 0.5224, 0.0165, 0.9596], ["Hf", 0.9255, 0.8895, 0.8957], ["Hf", 0.0912, 0.733, 0.7243], ["O", 0.6834, 0.7032, 0.8133], ["O", 0.1646, 0.2977, 0.7565], ["O", 0.841, 0.1588, 0.96], ["O", 0.7905, 0.6745, 0.96], ["Ba", 0.5902, 0.0312, 0.8142], ["O", 0.6877, 0.3225, 0.9595], ["O", 0.6787, 0.8619, 0.9656], ["O", 0.488, 0.8773, 0.6926], ["Hf", 0.1537, 0.4969, 0.6693], ["Hf", 0.5115, 0.2015, 0.6803], ["O", 0.186, 0.8342, 0.9605], ["O", 0.3505, 0.1541, 0.9603], ["O", 0.5346, 0.7869, 0.9191], ["Hf", 0.7576, 0.9508, 0.7399], ["O", 0.668, 0.835, 0.6425], ["Hf", 0.6511, 0.9769, 0.9333], ["Ba", 0.3032, 0.3532, 0.8833], ["O", 0.1943, 0.1579, 0.6945], ["O", 0.7677, 0.9378, 0.6976], ["Hf", 0.3334, 0.8316, 0.6643], ["O", 0.5087, 0.176, 0.7243], ["Hf", 0.8313, 0.3324, 0.7223], ["Hf", 0.3356, 0.3513, 0.6678], ["Hf", 0.1847, 0.9828, 0.9362], ["O", 0.0096, 0.9819, 0.6418], ["Hf", 0.6005, 0.4618, 0.8195], ["Hf", 0.9697, 0.1939, 0.777], ["Hf", 0.8255, 0.3369, 0.6594], ["O", 0.8383, 0.1714, 0.7412], ["Hf", 0.0119, 0.1581, 0.9372], ["O", 0.1781, 0.6741, 0.6893], ["Ba", 0.159, 0.66, 0.9159], ["O", 0.9504, 0.8764, 0.7963], ["O", 0.2694, 0.7687, 0.7437], ["O", 0.7391, 0.6927, 0.9024], ["O", 0.1985, 0.512, 0.8619], ["O", 0.4867, 0.4923, 0.6421], ["O", 0.0476, 0.8217, 0.9102], ["O", 0.3022, 0.6615, 0.6409], ["O", 0.9957, 0.4884, 0.6392], ["O", 0.488, 0.5394, 0.9604], ["O", 0.5054, 0.4339, 0.7779], ["Ba", 0.392, 0.616, 0.7423], ["O", 0.0822, 0.6101, 0.8077], ["O", 0.9756, 0.3559, 0.6883], ["O", 0.9916, 0.2958, 0.9118], ["O", 0.0141, 0.8102, 0.6928], ["O", 0.3974, 0.3784, 0.8332], ["O", 0.1772, 0.3553, 0.642], ["O", 0.3511, 0.0343, 0.9116], ["O", 0.3086, 0.5304, 0.7949], ["O", 0.1062, 0.0919, 0.9079], ["O", 0.0372, 0.0095, 0.9616], ["O", 0.6419, 0.3044, 0.6413], ["O", 0.1947, 0.9481, 0.7367], ["Hf", 0.5114, 0.1799, 0.933], ["Hf", 0.8569, 0.3345, 0.9352], ["O", 0.0009, 0.4868, 0.9596], ["O", 0.7344, 0.3638, 0.7559], ["O", 0.5422, 0.355, 0.9105], ["O", 0.1881, 0.8607, 0.6409], ["Hf", 0.2881, 0.3376, 0.7952], ["Ba", 0.9316, 0.292, 0.8551], ["Ba", 0.1926, 0.8931, 0.7962], ["O", 0.7915, 0.5467, 0.7986], ["O", 0.7089, 0.7439, 0.7435], ["O", 0.0938, 0.2195, 0.8122], ["O", 0.3378, 0.0002, 0.6862], ["Hf", 0.2478, 0.6163, 0.8249], ["O", 0.7822, 0.4346, 0.6912], ["O", 0.297, 0.4791, 0.6921], ["O", 0.8299, 0.9809, 0.9176], ["Hf", 0.1403, 0.9806, 0.6695], ["Hf", 0.1697, 0.1195, 0.7374], ["Hf", 0.6394, 0.6967, 0.941], ["O", 0.7987, 0.0026, 0.7876], ["O", 0.9103, 0.3196, 0.7957], ["O", 0.0013, 0.5019, 0.7391], ["O", 0.5033, 0.9804, 0.6407]]}, "definitions": "The barrier for holes is the channel's valence edge less the insulator's, and that for electrons is the insulator's conduction edge less the channel's. By our own rule, the glass's valence edge passes over one filled level for every 20 anions, which in oxides usually puts it 0.2 to 0.7 eV under the highest, and with nitrogen can put it further. Its conduction edge passes over up to as many empty levels that are spread over fewer than ten atoms.", "run_times": ["r²SCAN and HSE06 on the channel's crystal (4 atoms): 11 s on 16 vCPUs (Intel Xeon).", "melt, quench and vibrations of the glass with PET-MAD, 6 runs (98 atoms): 853 to 956 s each on 4 vCPUs (Intel Xeon).", "r²SCAN relaxation of the glass in the DFT code, 6 runs (98 atoms): 169 to 1,075 s each on 16 vCPUs (AMD EPYC, Intel Xeon).", "levels of the glass in the DFT code, once with HSE06 and twice with dielectric-dependent PBE0, 6 runs (98 atoms): 490 to 875 s each on 16 vCPUs (AMD EPYC, Intel Xeon).", "melt and quench of the insulator on the channel with PET-MAD, 10 runs (275 atoms): 776 to 3,564 s each on 16 vCPUs (AMD EPYC, Intel Xeon).", "r²SCAN relaxation of the stack in the DFT code, 10 runs (365 atoms): 426 to 1,045 s each on 16 vCPUs (AMD EPYC, Intel Xeon)."]}